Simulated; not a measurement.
{"formula": "Sb7O5F11", "space_group": "C2", "property": "Mössbauer parameters", "of": {"nucleus": "121Sb"}, "method": {"name": "r²SCAN", "program": "dft", "known_error": "In our tests its isomer shifts missed 16 measured ones by 0.5 mm/s on average, and its quadrupole couplings missed 83 measured ones of various elements, three of them Sb's, by 10% in the median."}, "notes": ["The parameters are for atoms at rest. Velocities are for the γ ray of 37.13 keV. The coupling is eQVzz, for the ground level's tabulated quadrupole moment Q of −543 mb (Stone, IAEA, INDC(NDS)-0833, 2021). A site's number counts its element's sites in the structure's order.", "The isomer shift is against InSb, from the density at the nucleus by a straight line that is fitted to the measured shifts of 16 sites. In our tests that line put InSb itself at +0.47 mm/s, and not at zero. How well it ranks similar crystals hasn't been tested.", "Spin–orbit coupling is left out, which can move the gradients at and beside Sb. In our tests it moved some heavy elements' by next to nothing, and Bi's in Bi₂Se₃ by over half.", "The remaining notes are on the crystal's structure and ground state.", "The gap in r²SCAN is typically 20 to 30% too narrow, by our tests."], "caution": "The crystal's structure or ground state is in some doubt; see the notes after the results.", "structure": {"cell": {"a": 14.821, "b": 5.618, "c": 9.091, "beta": 103.9}, "sites": [["Sb", "2a", 0, 0, 0], ["Sb", "4c", 0.0687, 0.3197, 0.7304], ["Sb", "4c", 0.1062, 0.8945, 0.4253], ["Sb", "4c", 0.2072, 0.3289, 0.1603], ["O", "2b", 0, 0.0256, 0.5], ["O", "4c", 0.0376, 0.1176, 0.2405], ["O", "4c", 0.0996, 0.2308, 0.9764], ["F", "2b", 0, 0.491, 0.5], ["F", "4c", -0.0031, 0.5924, 0.2108], ["F", "4c", 0.1533, 0.8226, 0.676], ["F", "4c", 0.1774, 0.1854, 0.4912], ["F", "4c", 0.2116, 0.7259, 0.9669], ["F", "4c", 0.2096, -0.0027, 0.2244]], "relaxed_in": "r²SCAN", "starting_structure": "a guess, made by putting other elements into another crystal's structure, and relaxing or resizing it with learned potentials"}, "values": {"sites": {"Sb1": {"isomer_shift_mm_per_s": -5.32, "quadrupole_coupling_mm_per_s": 15.55, "Vzz_1e21_V_per_m2": -35.5, "asymmetry": 0.43, "Vzz_axis": "along b"}, "Sb2": {"isomer_shift_mm_per_s": -6.58, "quadrupole_coupling_mm_per_s": 17.41, "Vzz_1e21_V_per_m2": -39.7, "asymmetry": 0.32, "Vzz_axis": "at 56° to its shortest bond (to F)"}, "Sb3": {"isomer_shift_mm_per_s": -6.05, "quadrupole_coupling_mm_per_s": 16.58, "Vzz_1e21_V_per_m2": -37.8, "asymmetry": 0.18, "Vzz_axis": "at 57° to its shortest bond (to F)"}, "Sb4": {"isomer_shift_mm_per_s": -5.47, "quadrupole_coupling_mm_per_s": 16.03, "Vzz_1e21_V_per_m2": -36.6, "asymmetry": 0.29, "Vzz_axis": "at 45° to its shortest bond (to F)"}}, "mean_isomer_shift_mm_per_s": -5.93}, "ground_state": {"method": "r²SCAN", "program": "dft", "energy_above_hull_meV_per_atom": 24, "magnetic_order": "none"}, "notes_on_the_results": {"notes": ["By Löwdin's projections, Sb2's valence shell holds 1.79 s and 1.64 p electrons, of which the p orbital along the axis of Vzz holds 0.72 electrons, and the two across it 0.46 each on average; Sb3's valence shell holds 1.76 s and 1.65 p electrons, of which the p orbital along the axis of Vzz holds 0.75 electrons, and the two across it 0.45 each on average; Sb4's valence shell holds 1.76 s and 1.60 p electrons, of which the p orbital along the axis of Vzz holds 0.71 electrons, and the two across it 0.44 each on average. These counts move charge from anions to cations, so they compare only between sites with like neighbours, and to about 0.03 electron. In our tests such counts followed large changes of a gradient, but not always those of about 10%. In a few test crystals an s electron was worth about −19 mm/s of shift, and a p electron +1.", "The remaining notes are on the crystal's structure and ground state.", "The crystal's relaxation moved far from the starting structure."]}, "run_times": {"this_property": ["r²SCAN single point with electric field gradients (23 atoms, 120 k-points): 13 s on 16 vCPUs (AMD EPYC).", "r²SCAN single point (23 atoms, 120 k-points): 25 s on 16 vCPUs (AMD EPYC).", "Together these used 10 vCPU-minutes."]}}